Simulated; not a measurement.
{"formula": "NpI3", "space_group": "Cmcm", "property": "surface energy and band edges", "of": {"face": "(0 4 1)", "termination": "I, with I at 1.22 Å, I at 1.37 Å, Np at 2.11 Å and I at 3.31 Å beneath it as cut"}, "method": {"name": "r²SCAN+rVV10 on a slab, with HSE06 for the band edges that are marked so", "program": "dft", "known_error": "Magnets with a gap are untested, and on ten faces of other crystals ionisation energies were on average 0.8 eV too low in r²SCAN and 0.4 eV off in HSE06, and up to 1.7 and 1.1 too low."}, "notes": ["The slab was started in the crystal's magnetic order, and no other was tried at the face.", "Its f electrons can settle in other orbitals than the crystal's, which isn't checked directly. In our tests that moved a metal's surface energy by about 0.1 J/m², and made an oxide's far too high.", "Layers, chains or molecules can stay where the learned potential left them, with forces under the limit, so the outer atoms' moves are unsure.", "The moments are sizes, for each element's outermost atoms, however deep those lie. Each is within a sphere whose radius is about 0.4 of its atom's shortest bond, so a change in that bond at the face changes the value by that alone.", "The cut isn't flat, but goes round some atoms.", "The cut breaks 2.2 Np–I (3.44 Å) bonds per nm², for the two new faces together.", "The slab's atoms weren't shaken in DFT, so any distortion that orders the orbitals at the face may have been missed. In our tests with a U on six faces whose ions have a choice of orbitals, shaking lowered two surface energies, by 12 and 23%.", "The slab is bare and stoichiometric. A learned potential (PET-OMat) chose its cut and starting positions, from which r²SCAN+rVV10 relaxed it, with its middle held. A reconstruction may have been missed.", "The remaining notes are on the crystal's structure and ground state.", "A partly filled 5f shell has several states in r²SCAN, and a calculation can end in one that is up to 0.1 eV per atom above the lowest, with another gap and another ranking of the magnetic orders.", "The ground state's moments on neptunium are the spins alone, without the orbital moments that spin–orbit coupling brings. The real moments on neptunium, and their order, may be quite different, or they may vanish.", "r²SCAN puts the filled 5f levels of neptunium too high and the empty ones too low, so the real gap may be much wider than r²SCAN's, as it was by 1.5 to 2 eV in our tests of three dioxides.", "With spin–orbit coupling a gap in r²SCAN+rVV10 is usually too narrow, so it needn't be nearer the real one than the gap without.", "r²SCAN+rVV10 can choose the wrong magnetic order, or give one to a crystal that really has none."], "caution": "The crystal's structure or ground state is in some doubt; see the notes after the results.", "values": {"surface_energy_J_per_m2": 0.17, "ionisation_energy_eV": 5.72, "electron_affinity_eV": 4.17, "ionisation_energy_hse06_eV": 6.41, "electron_affinity_hse06_eV": 3.86, "gap_at_face_eV": 1.55, "tensile_surface_stress_averaged_over_directions_N_per_m": 0.2, "outer_atoms_move_out_from_slab_middle_A": {"I": -0.34}, "moment_within_spheres_of_topmost_atoms_μB": {"Np": 3.87}, "their_moment_within_spheres_in_the_crystal_μB": {"Np": 3.86}}, "structure": {"cell": {"a": 4.316, "b": 14.059, "c": 9.961}, "sites": [["Np", "4c", 0, 0.2406, 0.25], ["I", "4c", 0, 0.5789, 0.25], ["I", "8f", 0, 0.146, 0.5659]], "relaxed_in": "r²SCAN+rVV10", "starting_structure": "a calculated one from the Materials Project", "slab": {"atoms": 48, "thickness_A": 19.9, "surface_cell": {"a": 4.32, "b": 21.26, "gamma": 84.2}}}, "ground_state": {"method": "r²SCAN+rVV10", "program": "dft", "energy_above_hull_meV_per_atom": 0, "magnetic_order": "antiferromagnetic"}, "notes_on_the_results": {"notes": ["The values leave out spin–orbit coupling, which takes the crystal's gap from 1.55 to 1.35 eV, and can move both band edges.", "The remaining notes are on the crystal's structure and ground state.", "In its magnetic order, a distortion strains the crystal by up to 0.2% and shifts atoms by up to 0.01 Å, which is averaged out in the structure that is given.", "The ground state's band edges weren't searched for again with spin–orbit coupling, so its gap with that may be too wide."]}, "run_times": {"this_property": ["The learned potential PET-OMat, first guess at the structure, which DFT may not use (16 atoms): 7 s on 4 vCPUs (Intel Xeon).", "The learned potential PET-OMat, screening and relaxations of candidate slabs, 3 runs (at most 96 atoms): from 30 s (1 face) to 3.7 min (13 faces) on 16 vCPUs, summing to 5.7 min.", "r²SCAN+rVV10 relaxation in a fixed cell, 6 runs (spin-polarised, cell with vacuum): from 6.4 min (16 atoms, 16 k-points, 4 steps) to 42 min (48 atoms, 4 k-points, 4 steps) on 16 vCPUs, summing to 2.0 h.", "r²SCAN+rVV10 single point, 11 runs (spin-polarised): from 95 s (16 atoms, 30 k-points) to 21 min (48 atoms, 10 k-points, cell with vacuum) on 16 vCPUs (Intel Xeon), summing to 1.9 h.", "r²SCAN+rVV10 single point (16 atoms, 9 k-points, spin-polarised, cell with vacuum): 14 min on 4 vCPUs (Intel Xeon).", "r²SCAN+rVV10 single point with band energies, 4 runs (spin-polarised): from 68 s (16 atoms, 15 k-points, bands at 1 k-point) to 40 min (48 atoms, 10 k-points, bands at 15 k-points, cell with vacuum) on 16 vCPUs (Intel Xeon), summing to 97 min.", "HSE06 single point with band energies (16 atoms, 15 k-points, bands at 3 k-points, spin-polarised): 24 min on 16 vCPUs (AMD EPYC).", "HSE06 single point with band energies (16 atoms, 15 k-points, bands at 3 k-points, spin-polarised): 8.7 min on 32 vCPUs (AMD EPYC).", "PBEsol+U single point, 2 runs (16 atoms, 12 k-points, spin-polarised): 22 to 88 s each on 4 vCPUs (AMD EPYC).", "PBEsol+U single point (16 atoms, 12 k-points, spin-polarised): 73 s on 16 vCPUs (AMD EPYC).", "PBEsol+U search for the lowest filling of the orbitals (16 atoms, 12 k-points, spin-polarised, light settings): 11 min on 4 vCPUs (AMD EPYC).", "HSE06 single point, with its SCF unconverged, 3 runs (spin-polarised, cell with vacuum): from 6.9 min (16 atoms, 9 k-points) to 27 min (32 atoms, 3 k-points) on 16 vCPUs, summing to 43 min.", "HSE06 single point, with its SCF unconverged (32 atoms, 3 k-points, spin-polarised, cell with vacuum): 11 min on 32 vCPUs (Intel Xeon).", "HSE06 single point (16 atoms, 9 k-points, spin-polarised, cell with vacuum): 51 min on 16 vCPUs (AMD EPYC).", "HSE06 single point (32 atoms, 3 k-points, spin-polarised, cell with vacuum): 3.3 h on 32 vCPUs (Intel Xeon).", "r²SCAN+rVV10 relaxation in a fixed cell, with its SCF unconverged (32 atoms, 4 k-points, spin-polarised, cell with vacuum): 23 min on 16 vCPUs (Intel Xeon).", "r²SCAN+rVV10 relaxation in a fixed cell, unfinished (32 atoms, 4 k-points, spin-polarised, cell with vacuum): 6.0 h on 16 vCPUs (Intel Xeon).", "Together these used 344 vCPU-hours.", "These runs were for 4 cuts of its faces together."]}}